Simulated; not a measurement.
{"formula": "Sc3AuCN", "space_group": "P-3m1", "property": "Bader charges", "method": {"name": "r²SCAN, with Bader's analysis of the density", "program": "our DFT code", "known_error": "In our tests on over 100 crystals, our DFT code's and VASP's mean charges of an element differed by 0.01 e in the median, and by about 0.3 e at most, in perchlorates, where our DFT code's match a calculation with all the electrons."}, "notes": ["Sites are numbered by element in the order of the structure's list, and are given only where an element's atoms differ by 0.05 e or more.", "A Bader charge is not an oxidation state: in a salt it's usually smaller, and in an alloy it also counts how the atoms share the space.", "Our own script averages the atoms' charges, and gives any maximum of the density on a bond between two like atoms of a non-metal or metalloid to those atoms.", "Electrons between the atoms, as in an electride, count as an atom's unless the density has a maximum there.", "The values leave out spin–orbit coupling."], "caution": "The crystal's structure or ground state is in some doubt; see the notes after the results.", "structure": {"cell": {"a": 3.308, "c": 18.853}, "sites": [["Sc", "1a", 0, 0, 0], ["Sc", "1b", 0, 0, 0.5], ["Sc", "2d", "1/3", "2/3", 0.13], ["Sc", "2d", "1/3", "2/3", 0.3661], ["Au", "2c", 0, 0, 0.2429], ["C", "2d", "1/3", "2/3", 0.5766], ["N", "2d", "1/3", "2/3", 0.9299]], "relaxed_in": "r²SCAN", "starting_structure": "a calculated one from the Open Quantum Materials Database"}, "values": {"mean_charges_e": {"Sc": 1.71, "Au": -1.08, "C": -2.09, "N": -1.96}, "charges_of_unlike_sites_e": {"Sc1": 1.79, "Sc2": 1.78, "Sc3": 1.71, "Sc4": 1.64}, "mean_basin_volumes_Å3": {"Sc": 9.9, "Au": 27.4, "C": 17.1, "N": 15.1}}, "ground_state": {"method": "r²SCAN", "program": "our DFT code", "energy_above_hull_meV_per_atom": 97, "magnetic_order": "ferromagnetic", "kind_of_order_is_decided_in_this_method": false}, "notes_on_the_results": {"notes": ["The remaining notes are on the crystal's structure and ground state.", "The magnetic order is undecided, since a rougher run with opposed spins, which are slight within the atomic spheres, ended near or below parallel spins and wasn't followed up. DFT often gives a metal weak moments that the real one lacks, so this one's may not be real."]}, "run_times": {"this_property": ["Our DFT code, r²SCAN single point with Bader charges (12 atoms, 576 k-points, spin-polarised): 39 s on 16 vCPUs (Intel Xeon)."]}}